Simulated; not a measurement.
{"formula": "TlIn3F10", "space_group": "Pmma", "property": "phonon spectrum", "method": {"name": "harmonic phonons by finite displacements in r²SCAN", "program": "Our DFT code for the forces and phonopy 4.13 for the interpolation, with our own scripts for the force constants and sums", "known_error": "In our tests of r²SCAN, 11 of 136 crystals with a measured structure had an imaginary mode, and in 7 crystals whose lowest mode was at 20i to 73i cm⁻¹, VASP's lay within 9 cm⁻¹ of it."}, "notes": ["The force constants are from frozen waves at 8 distinct wavevectors, on a superlattice that is at least 13 Å across.", "The LO–TO splitting is from Born charges and ε∞ found by perturbation theory in our DFT code with r²SCAN.", "The optical frequencies at Γ are without the shift of the longitudinal modes.", "The zone's boundary is listed only where a wave doubles the cell.", "The dispersion's lines are in the reciprocal axes of the conventional cell, and run from Γ up to the wave that doubles the primitive cell. A point with * is interpolated, which is least sure for the lowest branches, and can make a real mode imaginary. At ζ = 0 the longitudinal modes have their shift for that direction.", "A negative frequency is an imaginary one.", "Wavevectors q are in the reciprocal axes of the conventional cell.", "The vibrations are calculated without spin–orbit coupling, which can shift them with such heavy atoms.", "The remaining notes are on the crystal's structure and ground state.", "Without spin–orbit coupling, the gap in r²SCAN of a halide of Tl or Pb is typically about 10% too narrow."], "caution": "Some of these results are doubtful; see the notes after them.", "structure": {"cell": {"a": 7.984, "b": 7.806, "c": 6.648}, "sites": [["Tl", "2e", 0.25, 0, 0.0098], ["In", "2b", 0, 0.5, 0], ["In", "4h", 0, 0.2302, 0.5], ["F", "2d", 0, 0.5, 0.5], ["F", "2f", 0.25, 0.5, 0.9034], ["F", "4i", 0.0425, 0, 0.3242], ["F", "4k", 0.25, 0.2181, 0.5869], ["F", "8l", 0.0608, 0.3017, 0.1948]], "relaxed_in": "r²SCAN", "starting_structure": "a calculated one from the Materials Cloud three-dimensional crystals database, as copied in the data set Massive Atomic Diversity"}, "values": {"has_imaginary_modes": true, "most_imaginary_frequency_cm-1": -22, "most_imaginary_at": "q = (0, 1/2, 0)", "highest_frequency_cm-1": 591, "optical_frequencies_at_gamma_cm-1": [-19, 17, 29, 37, 43, 45, 48, 54, 55, 56, 68, 74, 79, 92, 94, 94, 95, 97, 112, 123, 125, 131, 136, 138, 138, 141, 144, 154, 157, 158, 159, 160, 161, 166, 180, 184, 185, 185, 210, 221, 223, 227, 229, 247, 254, 256, 258, 265, 269, 276, 279, 280, 287, 294, 302, 303, 305, 306, 315, 332, 352, 356, 383, 392, 430, 444, 458, 460, 464, 468, 474, 478, 479, 488, 519, 521, 530, 538, 556, 561, 578], "highest_longitudinal_frequency_at_gamma_cm-1": 587, "frequencies_at_zone_boundary_cm-1": {"q = (0, 1/2, 0)": [-22, 14, 24, 30, 36, 36, 44, 44, 51, 51, 52, 64, 73, 78, 82, 89, 94, 100, 104, 106, 108, 118, 119, 122, 133, 134, 140, 140, 149, 149, 153, 156, 160, 167, 167, 168, 176, 178, 180, 187, 190, 192, 212, 217, 227, 228, 234, 234, 242, 252, 263, 272, 274, 281, 299, 303, 306, 309, 310, 318, 329, 330, 331, 337, 363, 410, 418, 421, 426, 439, 444, 454, 462, 473, 485, 493, 495, 519, 520, 536, 540, 568, 580, 589], "q = (0, 0, 1/2)": [15, 18, 22, 29, 32, 40, 47, 47, 57, 59, 69, 69, 79, 80, 85, 90, 102, 107, 108, 110, 111, 115, 119, 121, 123, 134, 137, 139, 142, 144, 148, 148, 150, 156, 160, 161, 169, 175, 183, 185, 189, 200, 201, 211, 222, 227, 236, 237, 251, 252, 262, 265, 278, 284, 292, 301, 302, 313, 321, 321, 329, 330, 337, 339, 342, 386, 410, 413, 423, 442, 462, 468, 474, 487, 505, 509, 512, 520, 520, 539, 539, 554, 557, 570], "q = (0, 1/2, 1/2)": [18, 27, 28, 35, 37, 40, 46, 52, 57, 60, 61, 76, 77, 84, 86, 88, 95, 96, 99, 103, 111, 120, 126, 128, 130, 133, 135, 138, 144, 146, 153, 160, 161, 169, 172, 172, 175, 179, 185, 191, 200, 205, 207, 211, 221, 222, 222, 227, 246, 256, 257, 260, 262, 266, 276, 294, 304, 304, 318, 322, 334, 347, 360, 363, 377, 385, 385, 408, 426, 437, 438, 450, 465, 487, 489, 496, 519, 520, 535, 542, 547, 561, 562, 573], "q = (1/2, 0, 0)": [18, 18, 26, 26, 36, 36, 46, 46, 54, 54, 57, 57, 72, 72, 90, 90, 91, 91, 95, 95, 103, 103, 111, 111, 132, 132, 140, 140, 145, 145, 151, 151, 166, 166, 167, 167, 183, 183, 186, 186, 212, 212, 229, 229, 244, 244, 250, 250, 255, 255, 263, 263, 275, 275, 278, 278, 288, 288, 300, 300, 303, 303, 345, 345, 372, 372, 424, 424, 447, 447, 462, 462, 472, 472, 478, 478, 481, 481, 554, 554, 563, 563, 575, 575], "q = (1/2, 0, 1/2)": [20, 20, 39, 39, 47, 47, 50, 50, 60, 60, 84, 84, 86, 86, 92, 92, 94, 94, 109, 109, 114, 114, 119, 119, 120, 120, 141, 141, 142, 142, 146, 146, 164, 164, 166, 166, 176, 176, 178, 178, 200, 200, 225, 225, 232, 232, 236, 236, 250, 250, 260, 260, 266, 266, 288, 288, 308, 308, 311, 311, 326, 326, 340, 340, 352, 352, 426, 426, 442, 442, 452, 452, 469, 469, 479, 479, 508, 508, 557, 557, 559, 559, 566, 566], "q = (1/2, 1/2, 0)": [20, 20, 36, 36, 41, 41, 44, 44, 58, 58, 76, 76, 78, 78, 83, 83, 91, 91, 104, 104, 117, 117, 122, 122, 130, 130, 138, 138, 147, 147, 163, 163, 164, 164, 167, 167, 171, 171, 197, 197, 201, 201, 222, 222, 234, 234, 235, 235, 254, 254, 259, 259, 274, 274, 281, 281, 290, 290, 323, 323, 324, 324, 332, 332, 386, 386, 423, 423, 427, 427, 452, 452, 457, 457, 488, 488, 493, 493, 542, 542, 563, 563, 588, 588], "q = (1/2, 1/2, 1/2)": [22, 22, 38, 38, 45, 45, 54, 54, 59, 59, 82, 82, 84, 84, 91, 91, 98, 98, 98, 98, 116, 116, 125, 125, 127, 127, 138, 138, 147, 147, 162, 162, 166, 166, 175, 175, 177, 177, 194, 194, 209, 209, 212, 212, 226, 226, 238, 238, 250, 250, 253, 253, 263, 263, 266, 266, 289, 289, 321, 321, 351, 351, 351, 351, 370, 370, 399, 399, 432, 432, 456, 456, 472, 472, 480, 480, 492, 492, 560, 560, 563, 563, 573, 573]}, "dispersion_cm-1": {"(ζ, 0, 0)": {"ζ = 0": [-16, 0, 0, 0, 17, 29, 43, 44, 45, 48, 54, 55, 56, 68, 74, 79, 93, 94, 94, 95, 97, 112, 123, 125, 131, 136, 138, 139, 143, 144, 154, 157, 158, 159, 160, 161, 166, 184, 185, 185, 208, 210, 223, 227, 229, 247, 250, 254, 256, 258, 265, 269, 276, 279, 280, 291, 294, 302, 303, 305, 306, 315, 342, 352, 356, 383, 392, 430, 444, 458, 460, 464, 469, 474, 477, 479, 494, 519, 530, 538, 556, 561, 577, 578], "ζ = 1/4*": [13, 15, 17, 23, 30, 39, 45, 45, 49, 50, 53, 56, 64, 72, 78, 81, 91, 93, 94, 95, 110, 110, 115, 124, 127, 128, 133, 136, 144, 144, 157, 158, 161, 161, 166, 168, 174, 183, 185, 185, 208, 215, 220, 226, 233, 247, 254, 255, 259, 260, 263, 267, 268, 275, 282, 283, 291, 301, 302, 302, 304, 306, 343, 348, 361, 380, 403, 434, 439, 461, 463, 465, 468, 474, 476, 478, 479, 504, 543, 545, 561, 566, 573, 578], "ζ = 1/2": [18, 18, 26, 26, 36, 36, 46, 46, 54, 54, 57, 57, 72, 72, 90, 90, 91, 91, 95, 95, 103, 103, 111, 111, 132, 132, 140, 140, 145, 145, 151, 151, 166, 166, 167, 167, 183, 183, 186, 186, 212, 212, 229, 229, 244, 244, 250, 250, 255, 255, 263, 263, 275, 275, 278, 278, 288, 288, 300, 300, 303, 303, 345, 345, 372, 372, 424, 424, 447, 447, 462, 462, 472, 472, 478, 478, 481, 481, 554, 554, 563, 563, 575, 575]}, "(0, ζ, 0)": {"ζ = 0": [-19, 0, 0, 0, 17, 37, 39, 43, 45, 48, 54, 55, 56, 68, 74, 79, 92, 94, 94, 95, 97, 112, 123, 127, 131, 138, 139, 141, 144, 152, 157, 157, 158, 159, 160, 161, 166, 180, 185, 185, 198, 210, 221, 227, 227, 229, 247, 254, 256, 258, 265, 269, 279, 280, 287, 294, 302, 303, 303, 305, 306, 315, 332, 352, 356, 392, 426, 430, 444, 458, 460, 464, 468, 474, 477, 488, 489, 519, 521, 530, 538, 561, 578, 587], "ζ = 1/4*": [-20, 15, 16, 22, 33, 40, 44, 46, 50, 52, 53, 66, 68, 71, 79, 84, 88, 94, 94, 95, 103, 115, 118, 127, 128, 133, 134, 150, 151, 154, 154, 155, 155, 160, 163, 167, 167, 179, 181, 189, 196, 209, 213, 219, 228, 229, 237, 246, 251, 254, 264, 275, 276, 284, 289, 296, 304, 307, 308, 312, 315, 321, 330, 347, 360, 401, 421, 432, 437, 442, 443, 466, 468, 476, 482, 489, 489, 519, 520, 536, 537, 565, 579, 588], "ζ = 1/2": [-22, 14, 24, 30, 36, 36, 44, 44, 51, 51, 52, 64, 73, 78, 82, 89, 94, 100, 104, 106, 108, 118, 119, 122, 133, 134, 140, 140, 149, 149, 153, 156, 160, 167, 167, 168, 176, 178, 180, 187, 190, 192, 212, 217, 227, 228, 234, 234, 242, 252, 263, 272, 274, 281, 299, 303, 306, 309, 310, 318, 329, 330, 331, 337, 363, 410, 418, 421, 426, 439, 444, 454, 462, 473, 485, 493, 495, 519, 520, 536, 540, 568, 580, 589]}, "(0, 0, ζ)": {"ζ = 0": [-19, 0, 0, 0, 17, 29, 37, 44, 45, 48, 54, 56, 63, 68, 79, 81, 92, 94, 94, 95, 112, 116, 123, 125, 131, 136, 138, 139, 141, 144, 154, 157, 158, 159, 161, 166, 166, 180, 184, 185, 186, 210, 221, 223, 227, 229, 247, 256, 258, 261, 265, 269, 276, 279, 287, 294, 296, 302, 303, 305, 308, 332, 335, 356, 383, 383, 392, 430, 444, 458, 460, 464, 468, 477, 479, 488, 519, 521, 524, 530, 538, 556, 561, 578], "ζ = 1/4*": [8, 17, 17, 22, 35, 36, 36, 45, 49, 52, 52, 70, 70, 72, 86, 91, 96, 98, 102, 109, 110, 115, 120, 122, 128, 134, 137, 138, 140, 141, 151, 155, 155, 155, 156, 164, 170, 177, 184, 184, 187, 205, 216, 219, 225, 235, 235, 238, 254, 255, 266, 270, 282, 284, 287, 290, 299, 304, 312, 316, 316, 333, 335, 350, 365, 384, 398, 425, 433, 443, 465, 468, 473, 487, 492, 492, 516, 519, 520, 536, 546, 549, 560, 574], "ζ = 1/2": [15, 18, 22, 29, 32, 40, 47, 47, 57, 59, 69, 69, 79, 80, 85, 90, 102, 107, 108, 110, 111, 115, 119, 121, 123, 134, 137, 139, 142, 144, 148, 148, 150, 156, 160, 161, 169, 175, 183, 185, 189, 200, 201, 211, 222, 227, 236, 237, 251, 252, 262, 265, 278, 284, 292, 301, 302, 313, 321, 321, 329, 330, 337, 339, 342, 386, 410, 413, 423, 442, 462, 468, 474, 487, 505, 509, 512, 520, 520, 539, 539, 554, 557, 570]}}, "density_of_states": {"bin_width_cm-1": 40, "percent_of_modes": [5, 11, 12, 11, 10, 8, 8, 7, 5, 2, 4, 5, 4, 4, 3], "percent_imaginary": 0.1}, "mean_frequency_cm-1": null, "zero_point_energy_meV_per_atom": null, "vibrational_entropy_J_per_K_mol_atoms": null, "isochoric_heat_capacity_J_per_K_mol_atoms": null}, "ground_state": {"method": "r²SCAN", "program": "our DFT code", "energy_above_hull_meV_per_atom": 0, "magnetic_order": "none"}, "notes_on_the_results": {"notes": ["There are imaginary modes at 2 of the 8 wavevectors that were calculated. The lowest calculated mode is 22i cm⁻¹ at q = (0, 1/2, 0). It has 58% of its kinetic energy on F and 42% on In. F moves furthest. So the crystal would probably distort at 0 K, unless zero-point motion prevents it. Heat can make such a structure stable, which harmonic phonons can't show.", "The sums over the modes don't count as values, since they need every mode to be real. With every imaginary mode taken as a real one of the same size, the sums over the zone give a mean frequency of 242 cm⁻¹, a zero-point energy of 45.1 meV per atom, and at 298 K an entropy of 29.9 and a heat capacity of 21.6 J/(K·mol of atoms)."]}, "run_times": {"this_property": ["Our DFT code, r²SCAN single point (28 atoms, 32 k-points): 26 s on 4 vCPUs (AMD EPYC).", "Our DFT code, r²SCAN single point, 118 runs: from 8 s (28 atoms, 32 k-points) to 31 s (56 atoms, 16 k-points) on 16 vCPUs (AMD EPYC), summing to 33 min.", "Our DFT code, r²SCAN DFPT permittivity and Born charges with their ground state (28 atoms, 24 k-points, further k-points of its own for the field's response): 31 s on 16 vCPUs (AMD EPYC).", "phonopy, phonon spectrum and thermal properties from given force constants (28 atoms): 12 s on 4 vCPUs (Intel Xeon).", "phonopy, phonon density of states from given force constants (28 atoms): 2 s on 4 vCPUs (Intel Xeon).", "phonopy, phonon dispersion from given force constants (28 atoms): 2 s on 4 vCPUs (Intel Xeon).", "Together these used 9.0 vCPU-hours."]}}